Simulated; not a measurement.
{"formula": "CaZnO2", "space_group": "Pnma", "property": "shifts of the vibrations at Γ with pressure", "method": {"name": "harmonic modes at Γ, from force constants by perturbation theory in r²SCAN, in cells with 2% less and more volume, with the shape and atoms relaxed", "program": "The DFT code, with our own scripts for the modes and their slopes", "known_error": "In our tests on 14 insulators without moments, half of 62 measured slopes, all under 10 cm⁻¹ per GPa, were met within 0.4, and nine in ten within 1.1."}, "notes": ["A Grüneisen parameter is −d ln ν/d ln V, and a slope is that times the frequency over the bulk modulus, both at zero pressure and 0 K.", "In our tests, two codes' Grüneisen parameters differed by up to 0.15 for lines above 170 cm⁻¹, and mostly by up to 0.4 for those from 90 to 150, and none under 90 was compared. For a line near 90 cm⁻¹ that pressure softens fast, they were −5.9 and −4.4.", "Polar modes are taken at their transverse frequencies.", "The remaining notes are on the crystal's structure and ground state.", "The gap in r²SCAN is typically 20 to 30% too narrow, by our tests."], "structure": {"cell": {"a": 5.58, "b": 3.183, "c": 10.709}, "sites": [["Ca", "4c", 0.1255, 0.25, 0.1417], ["Zn", "4c", 0.3705, 0.25, 0.8887], ["O", "4c", 0.1081, 0.25, 0.7446], ["O", "4c", 0.2471, 0.25, 0.4803]], "relaxed_in": "r²SCAN", "starting_structure": "a calculated one from the Alexandria database"}, "values": {"highest_mode_slope_cm-1_per_GPa": null, "highest_mode_gruneisen_parameter": null, "least_gruneisen_parameter_of_modes_from_50_cm-1": null, "modes": [{"frequency_cm-1": 52, "symmetry": "Ag", "allowed_in": "Raman", "gruneisen_parameter": null, "slope_cm-1_per_GPa": null, "kinetic_energy_and_motion": "Zn 70%, Ca 20%"}, {"frequency_cm-1": 90, "symmetry": "B1u", "allowed_in": "infrared", "gruneisen_parameter": null, "slope_cm-1_per_GPa": null, "kinetic_energy_and_motion": "Zn 75%, Ca 18%"}, {"frequency_cm-1": 96, "symmetry": "B1g", "allowed_in": "Raman", "gruneisen_parameter": 2.7, "slope_cm-1_per_GPa": 2.4, "kinetic_energy_and_motion": "Zn 50%, Ca 32%, O 18%"}, {"frequency_cm-1": 100, "symmetry": "Au", "allowed_in": "neither Raman nor infrared", "gruneisen_parameter": 0.3, "slope_cm-1_per_GPa": 0.2, "kinetic_energy_and_motion": "Zn 80%"}, {"frequency_cm-1": 107, "symmetry": "B3u", "allowed_in": "infrared", "gruneisen_parameter": null, "slope_cm-1_per_GPa": null, "kinetic_energy_and_motion": "Zn 63%, O 21%, Ca 15%"}, {"frequency_cm-1": 107, "symmetry": "B2g", "allowed_in": "Raman", "gruneisen_parameter": null, "slope_cm-1_per_GPa": null, "kinetic_energy_and_motion": "Zn 83%"}, {"frequency_cm-1": 133, "symmetry": "B3g", "allowed_in": "Raman", "gruneisen_parameter": 1.5, "slope_cm-1_per_GPa": 1.9, "kinetic_energy_and_motion": "Zn 91%"}, {"frequency_cm-1": 146, "symmetry": "B1u", "allowed_in": "infrared", "gruneisen_parameter": null, "slope_cm-1_per_GPa": null, "kinetic_energy_and_motion": "O 81%"}, {"frequency_cm-1": 156, "symmetry": "B2u", "allowed_in": "infrared", "gruneisen_parameter": 0.7, "slope_cm-1_per_GPa": 1.0, "kinetic_energy_and_motion": "Ca 45%, Zn 40%"}, {"frequency_cm-1": 157, "symmetry": "B1g", "allowed_in": "Raman", "gruneisen_parameter": 0.8, "slope_cm-1_per_GPa": 1.1, "kinetic_energy_and_motion": "Ca 45%, Zn 40%"}, {"frequency_cm-1": 157, "symmetry": "Ag", "allowed_in": "Raman", "gruneisen_parameter": 2.9, "slope_cm-1_per_GPa": 4.3, "kinetic_energy_and_motion": "Zn 56%, Ca 33%"}, {"frequency_cm-1": 172, "symmetry": "Au", "allowed_in": "neither Raman nor infrared", "gruneisen_parameter": 2.44, "slope_cm-1_per_GPa": 3.9, "kinetic_energy_and_motion": "Ca 91%"}, {"frequency_cm-1": 176, "symmetry": "B3g", "allowed_in": "Raman", "gruneisen_parameter": 2.49, "slope_cm-1_per_GPa": 4.1, "kinetic_energy_and_motion": "Ca 97%"}, {"frequency_cm-1": 183, "symmetry": "Ag", "allowed_in": "Raman", "gruneisen_parameter": 1.71, "slope_cm-1_per_GPa": 2.9, "kinetic_energy_and_motion": "Ca 47%, O 33%, Zn 19%"}, {"frequency_cm-1": 186, "symmetry": "B2g", "allowed_in": "Raman", "gruneisen_parameter": 1.48, "slope_cm-1_per_GPa": 2.6, "kinetic_energy_and_motion": "Zn 79%, O 15%"}, {"frequency_cm-1": 208, "symmetry": "B3u", "allowed_in": "infrared", "gruneisen_parameter": null, "slope_cm-1_per_GPa": null, "kinetic_energy_and_motion": "O 57%, Ca 39%"}, {"frequency_cm-1": 225, "symmetry": "B3u", "allowed_in": "infrared", "gruneisen_parameter": 0.89, "slope_cm-1_per_GPa": 1.9, "kinetic_energy_and_motion": "Ca 38%, Zn 36%, O 26%"}, {"frequency_cm-1": 227, "symmetry": "Au", "allowed_in": "neither Raman nor infrared", "gruneisen_parameter": 2.42, "slope_cm-1_per_GPa": 5.2, "kinetic_energy_and_motion": "O 97%"}, {"frequency_cm-1": 227, "symmetry": "B3g", "allowed_in": "Raman", "gruneisen_parameter": 2.52, "slope_cm-1_per_GPa": 5.4, "kinetic_energy_and_motion": "O 98%"}, {"frequency_cm-1": 230, "symmetry": "B1u", "allowed_in": "infrared", "gruneisen_parameter": 1.35, "slope_cm-1_per_GPa": 2.9, "kinetic_energy_and_motion": "Ca 67%, Zn 17%, O 16%"}, {"frequency_cm-1": 234, "symmetry": "B2g", "allowed_in": "Raman", "gruneisen_parameter": 0.86, "slope_cm-1_per_GPa": 1.9, "kinetic_energy_and_motion": "Ca 86%"}, {"frequency_cm-1": 263, "symmetry": "B2g", "allowed_in": "Raman", "gruneisen_parameter": 2.41, "slope_cm-1_per_GPa": 6.0, "kinetic_energy_and_motion": "Ca 68%, O 20%"}, {"frequency_cm-1": 265, "symmetry": "Ag", "allowed_in": "Raman", "gruneisen_parameter": 1.45, "slope_cm-1_per_GPa": 3.6, "kinetic_energy_and_motion": "O 66%, Ca 24%"}, {"frequency_cm-1": 277, "symmetry": "B3u", "allowed_in": "infrared", "gruneisen_parameter": 1.07, "slope_cm-1_per_GPa": 2.8, "kinetic_energy_and_motion": "Ca 48%, Zn 33%, O 19%"}, {"frequency_cm-1": 281, "symmetry": "B1g", "allowed_in": "Raman", "gruneisen_parameter": 2.78, "slope_cm-1_per_GPa": 7.4, "kinetic_energy_and_motion": "O 76%, Ca 23%"}, {"frequency_cm-1": 282, "symmetry": "B2u", "allowed_in": "infrared", "gruneisen_parameter": 2.83, "slope_cm-1_per_GPa": 7.5, "kinetic_energy_and_motion": "O 74%, Ca 25%"}, {"frequency_cm-1": 300, "symmetry": "B3u", "allowed_in": "infrared", "gruneisen_parameter": 2.82, "slope_cm-1_per_GPa": 8.0, "kinetic_energy_and_motion": "O 78%, Ca 21%"}, {"frequency_cm-1": 302, "symmetry": "B1u", "allowed_in": "infrared", "gruneisen_parameter": 1.47, "slope_cm-1_per_GPa": 4.2, "kinetic_energy_and_motion": "Ca 72%, O 18%"}, {"frequency_cm-1": 307, "symmetry": "Ag", "allowed_in": "Raman", "gruneisen_parameter": 1.2, "slope_cm-1_per_GPa": 3.5, "kinetic_energy_and_motion": "Ca 44%, O 43%"}, {"frequency_cm-1": 330, "symmetry": "Ag", "allowed_in": "Raman", "gruneisen_parameter": 1.52, "slope_cm-1_per_GPa": 4.7, "kinetic_energy_and_motion": "O 53%, Ca 30%, Zn 17%"}, {"frequency_cm-1": 348, "symmetry": "B2g", "allowed_in": "Raman", "gruneisen_parameter": 1.1, "slope_cm-1_per_GPa": 3.6, "kinetic_energy_and_motion": "O 81%"}, {"frequency_cm-1": 362, "symmetry": "B1u", "allowed_in": "infrared", "gruneisen_parameter": 1.25, "slope_cm-1_per_GPa": 4.3, "kinetic_energy_and_motion": "O 60%, Zn 34%; stretches Zn–O"}, {"frequency_cm-1": 408, "symmetry": "Au", "allowed_in": "neither Raman nor infrared", "gruneisen_parameter": 0.17, "slope_cm-1_per_GPa": 0.7, "kinetic_energy_and_motion": "O 87%; stretches Zn–O"}, {"frequency_cm-1": 409, "symmetry": "B2u", "allowed_in": "infrared", "gruneisen_parameter": 0.16, "slope_cm-1_per_GPa": 0.6, "kinetic_energy_and_motion": "O 88%; stretches Zn–O"}, {"frequency_cm-1": 412, "symmetry": "B2g", "allowed_in": "Raman", "gruneisen_parameter": 1.09, "slope_cm-1_per_GPa": 4.2, "kinetic_energy_and_motion": "O 86%; stretches Zn–O"}, {"frequency_cm-1": 432, "symmetry": "B3g", "allowed_in": "Raman", "gruneisen_parameter": 0.43, "slope_cm-1_per_GPa": 1.8, "kinetic_energy_and_motion": "O 91%; stretches Zn–O"}, {"frequency_cm-1": 432, "symmetry": "Ag", "allowed_in": "Raman", "gruneisen_parameter": 0.51, "slope_cm-1_per_GPa": 2.1, "kinetic_energy_and_motion": "O 97%; stretches Zn–O"}, {"frequency_cm-1": 433, "symmetry": "B1g", "allowed_in": "Raman", "gruneisen_parameter": 0.46, "slope_cm-1_per_GPa": 1.9, "kinetic_energy_and_motion": "O 91%; stretches Zn–O"}, {"frequency_cm-1": 434, "symmetry": "B3u", "allowed_in": "infrared", "gruneisen_parameter": null, "slope_cm-1_per_GPa": null, "kinetic_energy_and_motion": "O 95%; stretches Zn–O"}, {"frequency_cm-1": 471, "symmetry": "Ag", "allowed_in": "Raman", "gruneisen_parameter": 0.57, "slope_cm-1_per_GPa": 2.5, "kinetic_energy_and_motion": "O 85%; stretches Zn–O"}, {"frequency_cm-1": 499, "symmetry": "B1u", "allowed_in": "infrared", "gruneisen_parameter": 1.4, "slope_cm-1_per_GPa": 6.6, "kinetic_energy_and_motion": "O 98%"}, {"frequency_cm-1": 524, "symmetry": "B2g", "allowed_in": "Raman", "gruneisen_parameter": 1.35, "slope_cm-1_per_GPa": 6.7, "kinetic_energy_and_motion": "O 90%"}, {"frequency_cm-1": 537, "symmetry": "B3u", "allowed_in": "infrared", "gruneisen_parameter": 0.67, "slope_cm-1_per_GPa": 3.4, "kinetic_energy_and_motion": "O 81%; stretches Zn–O"}, {"frequency_cm-1": 605, "symmetry": "B1u", "allowed_in": "infrared", "gruneisen_parameter": null, "slope_cm-1_per_GPa": null, "kinetic_energy_and_motion": "O 97%; stretches Zn–O"}, {"frequency_cm-1": 631, "symmetry": "B2g", "allowed_in": "Raman", "gruneisen_parameter": null, "slope_cm-1_per_GPa": null, "kinetic_energy_and_motion": "O 91%; stretches Zn–O"}], "bulk_modulus_GPa": 106, "percent_change_of_axes_for_1_percent_of_volume": {"a": 0.48, "b": 0.22, "c": 0.31}}, "ground_state": {"method": "r²SCAN", "program": "dft", "energy_above_hull_meV_per_atom": 34, "magnetic_order": "none"}, "notes_on_the_results": {"notes": ["The lines at 52, 90, 107, 107, 146, 208, 434, 605 and 631 cm⁻¹ move too unevenly on the two sides to have a single slope. Squeezing and stretching give Grüneisen parameters of 10.20 and 3.62 at 52 cm⁻¹; 4.22 and −1.47 at 90 cm⁻¹; 3.60 and −2.52 at 107 cm⁻¹; 5.88 and 2.86 at 107 cm⁻¹; 1.08 and −2.18 at 146 cm⁻¹; 1.70 and 0.81 at 208 cm⁻¹; 0.22 and −0.17 at 434 cm⁻¹; 0.65 and 0.30 at 605 cm⁻¹; 0.57 and 0.27 at 631 cm⁻¹. Any other figure for such a line is the mean of the two sides', and counts as no value.", "A separate calculation of its harmonic spectrum, by frozen waves, found no imaginary mode at its own wavevectors."]}, "run_times": {"this_property": ["r²SCAN relaxation in a fixed cell, 6 runs (16 atoms, 216 k-points): from 10 s (2 steps) to 16 s (5 steps) on 16 vCPUs (AMD EPYC), summing to 83 s.", "r²SCAN DFPT Γ-point phonons with their ground state, 3 runs (16 atoms, 80 k-points): 20 to 29 s each on 16 vCPUs (AMD EPYC), summing to 75 s.", "Together these used 42 vCPU-minutes."]}}